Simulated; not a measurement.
{"formula": "BeGeP2", "space_group": "I-42d", "property": "point defect", "of": {"defect": "Pm on Ge's site"}, "method": {"name": "HSE06 supercell at one k-point, with the atoms held where r²SCAN left them after a search in PBEsol, and corrected for its size, with the 4f electrons of Pm held in the core, as many as Pm³⁺ has", "program": "VASP 6.6.1, with our DFT code for the band gap and the permittivities, our DFT code for the step to the valence-band top, and pydefect 0.10.1 for the correction", "known_error": "This sort of defect wasn't checked systematically, but donors' levels deeper than 0.1 eV were 0.3 eV from measured ones on average, and anion vacancies' 0.5 eV; any level at which the 4f shell of Pm gains or loses an electron is missing, and so is any charge that needs one. Any check of this hybrid's levels against measurement, here or in the notes, used r²SCAN's step from the supercell's highest filled level to the valence-band top. None was repeated with the hybrid's own step, which is used here. That step is calculated in our DFT code, and is taken to be the same in VASP."}, "notes": ["Charges from +3 to −1 were calculated, in a supercell of 48 atoms whose images lie 9.7 Å apart. There, at one mean-value k-point, away from Γ, VASP relaxed 14 defect structures with PBEsol, and then, with r²SCAN, the best at each charge that the defect held. A relaxation stops, often at its first step in the second functional, once it is predicted to gain under 4 meV more in the first or 8 meV in the second, and that gain is counted. One that runs out of steps may have up to 50 meV left. The size correction (after Kumagai and Oba) uses a static permittivity of 10.6 to 10.9 by axis.", "The 4f electrons of Pm are held in the core, so any band edge, level or trapping that they would bring is left out.", "Only the nearest neighbours are listed, so longer bonds may be left out.", "The remaining notes are on the crystal's structure and ground state.", "The gap in r²SCAN is typically 20 to 30% too narrow, by our tests."], "caution": "Some of these results are doubtful; see the notes after them.", "values": {"host_band_gap_eV": 1.62, "stable_charges": [1, 0, -1], "transition_levels": [{"charges": "+1/0", "above_valence_band_eV": 0.03, "below_conduction_band_eV": 1.59}, {"charges": "0/-1", "above_valence_band_eV": 0.27, "below_conduction_band_eV": 1.35}]}, "structure": {"cell": {"a": 5.185, "c": 10.399}, "sites": [["Be", "4a", 0, 0, 0], ["Ge", "4b", 0, 0, 0.5], ["P", "8d", 0.2245, 0.25, 0.125]], "relaxed_in": "r²SCAN", "starting_structure": "a calculated one from the Materials Project"}, "ground_state": {"method": "r²SCAN", "program": "our DFT code", "energy_above_hull_meV_per_atom": 0, "magnetic_order": "none"}, "notes_on_the_results": {"notes": ["VASP then ran HSE06 on four of the defect's structures and on the perfect cell, with the atoms held. Those are the states that were stable in r²SCAN or might become so, and the hybrid hasn't tested any other charge. The valence-band top is the perfect cell's highest level, moved by HSE06's own step from its k-point to the true top, and the gap of 1.6 eV is HSE06's by our DFT code. The step from the perfect cell's highest filled level to the valence-band top is 0.63 eV, by two HSE06 runs in our DFT code on r²SCAN's structures: the perfect supercell at its one k-point, and the crystal's own cell on a k-mesh. Having only one k-point shifts that level, usually downwards through the exact exchange, and counting the step from it cancels that error.", "As the Fermi level rises through the gap, the defect's charge goes from +1 to 0, then −1. (+1/0) lies 0.03 eV above the valence-band top and 1.59 eV below the conduction-band bottom. (0/−1) lies 0.27 eV above the valence-band top and 1.35 eV below the conduction-band bottom.", "At a charge of −1, it has 4 P at 2.65 to 2.68 Å, where Ge had 4 P at 2.33 Å. At a charge of 0, with one unpaired electron and 62% of the atoms' spin on two P and one Pm, it has 4 P at 2.67 to 2.74 Å, where Ge had 4 P at 2.33 Å, and lies 0.5 Å off the site. At a charge of +1, it has 4 P at 2.64 to 2.79 Å, where Ge had 4 P at 2.33 Å, and lies 0.7 Å off the site.", "The level (+1/0) lies so near the valence-band top that the charge +1 may not be stable."]}, "run_times": {"this_property": ["Our DFT code, r²SCAN single point (8 atoms, 75 k-points): 6 s on 4 vCPUs (AMD EPYC).", "Our DFT code, HSE06 single point with band energies (8 atoms, 147 k-points, bands at 1 k-point): 7.2 min on 16 vCPUs (AMD EPYC).", "Our DFT code, r²SCAN single point with band energies (8 atoms, 147 k-points, bands at 4 k-points): 7 s on 4 vCPUs (AMD EPYC).", "Our DFT code, r²SCAN DFPT Γ-point phonons, permittivity and Born charges with their ground state (8 atoms, 147 k-points, further k-points of its own for the field's response): 70 s on 4 vCPUs (Intel Xeon Platinum 8488C).", "pydefect, finite-size charge corrections, 19 runs: 2 to 3 s each on 4 vCPUs (AMD EPYC), summing to 44 s.", "Our DFT code, HSE06 single point of the perfect supercell for the step to the valence-band top (48 atoms, 1 k-point): 12 s on 16 vCPUs (Intel Xeon).", "Our DFT code, HSE06 single point with band edges for the step to the valence-band top (8 atoms, 180 k-points): 16 s on 16 vCPUs (Intel Xeon).", "Its runs, timed or not, include those on the perfect crystal, and the semilocal search for the defect's structures."]}}